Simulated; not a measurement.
{"formula": "Mg4Au3Zn", "space_group": "P4/mmm", "property": "plasma frequency and Fermi velocity", "method": {"name": "r²SCAN", "program": "The DFT code and BoltzTraP2 26.3.1", "known_error": "In our tests on 28 metals, its plasma frequencies missed the measured ones by 13% in the median and were mostly too high, most of all in the magnets Fe and FeSn, at 1.7 and 2.6 times the measured."}, "notes": ["BoltzTraP2 interpolated the bands from 900 irreducible k-points. The sums over the Fermi surface are at 300 K, without spin–orbit coupling. The plasma frequency is Drude's, unscreened. All electrons are taken to have one mean free path λ, which isn't calculated. Correlations that make electrons heavier are left out."], "structure": {"cell": {"a": 3.29, "c": 12.876}, "sites": [["Mg", "2g", 0, 0, 0.1254], ["Mg", "2g", 0, 0, 0.373], ["Au", "1c", 0.5, 0.5, 0], ["Au", "2h", 0.5, 0.5, 0.2529], ["Zn", "1d", 0.5, 0.5, 0.5]], "relaxed_in": "r²SCAN", "starting_structure": "a calculated one from the Alexandria database"}, "values": {"plasma_frequency_eV": 8.08, "rms_fermi_velocity_1e5_m_per_s": 12.6, "resistivity_times_mean_free_path_1e-16_ohm_m2": 9.87, "lowest_plasma_frequency_eV": 7.85, "highest_plasma_frequency_eV": 8.2, "resistivity_times_mean_free_path_along_best_axis_1e-16_ohm_m2": 9.59, "resistivity_times_mean_free_path_along_worst_axis_1e-16_ohm_m2": 10.5}, "ground_state": {"method": "r²SCAN", "program": "dft", "energy_above_hull_meV_per_atom": 29, "magnetic_order": "none"}, "notes_on_the_results": {"notes": ["The plasma frequency is 8.20 eV in the ab plane and 7.85 along c, with a root mean square of 8.08. On their own k-mesh, these sums have 0.27 states per eV and atom at the Fermi level.", "The resistivity times λ is 9.59 × 10⁻¹⁶ Ω m² in the ab plane and 10.5 along c, with a harmonic mean of 9.87."]}, "run_times": {"this_property": ["r²SCAN single point with band energies, 2 runs (8 atoms, 324 k-points): 13 s (bands at 70 k-points) and 14 s (bands at 156 k-points) on 4 vCPUs (AMD EPYC).", "r²SCAN single point with band energies, 5 runs (8 atoms, 324 k-points): from 8 s (bands at 320 k-points) to 14 s (bands at 900 k-points) on 16 vCPUs (AMD EPYC), summing to 50 s.", "BoltzTraP2, band interpolation and Boltzmann transport, 4 runs (8 atoms, 5 bands): from 8 s (156 irreducible k-points) to 15 s (900 irreducible k-points) on 4 vCPUs (AMD EPYC), summing to 43 s.", "Together these used 18 vCPU-minutes."]}}